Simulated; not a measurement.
{"formula": "CaLa2Ni", "space_group": "Cmcm", "property": "Bader charges", "method": {"name": "r²SCAN, with Bader's analysis of the density", "program": "our DFT code", "known_error": "In our tests on over 100 crystals, our DFT code's and VASP's mean charges of an element differed by 0.01 e in the median, and by about 0.3 e at most, in perchlorates, where our DFT code's match a calculation with all the electrons."}, "notes": ["A Bader charge is not an oxidation state: in a salt it's usually smaller, and in an alloy it also counts how the atoms share the space.", "Our own script averages the atoms' charges, and gives any maximum of the density on a bond between two like atoms of a non-metal or metalloid to those atoms.", "Electrons between the atoms, as in an electride, count as an atom's unless the density has a maximum there."], "structure": {"cell": {"a": 5.011, "b": 12.492, "c": 7.732}, "sites": [["Ca", "4c", 0, 0.0362, 0.25], ["La", "8f", 0, 0.3396, 0.0355], ["Ni", "4c", 0, 0.7946, 0.25]], "relaxed_in": "r²SCAN", "starting_structure": "a calculated one from the Alexandria database"}, "values": {"mean_charges_e": {"Ca": 1.11, "La": 0.44, "Ni": -2.0}, "mean_basin_volumes_Å3": {"Ca": 19.3, "La": 34.3, "Ni": 33.1}}, "ground_state": {"method": "r²SCAN", "program": "our DFT code", "energy_above_hull_meV_per_atom": 60, "magnetic_order": "none"}, "run_times": {"this_property": ["Our DFT code, r²SCAN single point with Bader charges (8 atoms, 384 k-points): 46 s on 4 vCPUs (AMD EPYC)."]}}